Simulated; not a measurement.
{"formula": "CoIr3", "space_group": "Imm2", "property": "a calculation that gave no result", "of": {"calculation": "magnetocrystalline anisotropy", "settings": {"functional": "r2SCAN", "self-consistent": false}}, "method": {"name": "magnetocrystalline anisotropy, for the crystal as relaxed in r²SCAN", "program": "dft"}, "notes": ["The remaining notes are on the crystal's structure and ground state.", "r²SCAN puts the magnetic metals Cr, Fe and Co too low in energy beside many of their compounds, so one that has been made can seem unstable, most of all where that element is among its competing phases.", "r²SCAN can give a metal moments that are too large, or that the real one lacks, and can choose the wrong order."], "structure": {"cell": {"a": 2.702, "b": 8.599, "c": 4.685}, "sites": [["Co", "2a", 0, 0, 0], ["Ir", "2b", 0, 0.5, -0.0012], ["Ir", "4d", 0, 0.25, 0.6723]], "relaxed_in": "r²SCAN", "starting_structure": "a calculated one from the Alexandria database"}, "ground_state": {"method": "r²SCAN", "program": "dft", "energy_above_hull_meV_per_atom": 2, "magnetic_order": "ferromagnetic"}, "notes_on_the_results": {"notes": ["The anisotropy is not settled, since the finest k-mesh gives K = 0.09 MJ/m³, but only to within about 0.67. Spin–orbit coupling is added to the collinear state by second variation. In r²SCAN the spin moments within atomic spheres are Co 2.23, Ir1 0.34, Ir2 0.35 μB. The net spin moment gives μ₀M = 0.67 T. The magnetic atoms are taken to be those of Co. The finest k-mesh has 26,460 points, with 43 empty bands and a smearing of 0.1 eV."]}, "run_times": {"this_calculation": ["r²SCAN single point with force-theorem magnetic anisotropy (4 atoms, 980 k-points, spin-polarised): 1.8 min on 4 vCPUs (Intel Xeon).", "r²SCAN single point with force-theorem magnetic anisotropy, 2 runs (4 atoms, 980 k-points, spin-polarised): 1.7 min (7,840-point k-mesh for the non-self-consistent bands) and 4.6 min (26,460-point k-mesh for the non-self-consistent bands) on 16 vCPUs (AMD EPYC).", "pymatgen, Ewald sums of magnetic dipoles: 1 s on 4 vCPUs (Intel Xeon).", "Together these used 1.8 vCPU-hours."]}}